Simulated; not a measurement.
{"formula": "BaWO4", "space_group": "I4_1/a", "property": "point defect", "of": {"defect": "N on O's site"}, "method": {"name": "r²SCAN supercell at one k-point, searched from several starting structures in PBEsol, relaxed in VASP, given its energies by single points in our DFT code, corrected for its size, and set against HSE06's band edges", "program": "VASP 6.6.1 for the supercells' structures, with our DFT code for their energies, our DFT code for the band edges and the permittivity, and pydefect 0.10.1 for the correction", "known_error": "Twenty-four acceptors' levels were 0.26 eV from measured ones on average, and mostly too deep; formation energies were 0.5 eV off for Schottky and Frenkel pairs, nearly all in halides, and a like calculation of neutral oxygen vacancies was 0.8 eV off. All those tests but the oxygen vacancies' had VASP's energies for the supercells, and not our DFT code's. The cells weren't relaxed again in our DFT code, which would usually change the energies only slightly. A capture's relaxation and emission peak are more sensitive to that."}, "notes": ["Charges from +3 to −1 were calculated, in a supercell of 60 atoms whose images lie 10.9 Å apart. There, at one mean-value k-point, away from Γ, VASP relaxed 14 defect structures with PBEsol, and then, with r²SCAN, the best at each charge that the defect held. A relaxation stops, often at its first step in the second functional, once it is predicted to gain under 4 meV more in the first or 8 meV in the second, and that gain is counted. One that runs out of steps may have up to 50 meV left. The size correction (after Kumagai and Oba) uses a static permittivity of 7.6 to 9.2 by axis.", "The remaining notes are on the crystal's structure and ground state.", "In a wide-gap oxide of Ti, V, Nb, Ta, Mo or W, the gap in r²SCAN is typically 0 to 15% below the measured edge of absorption, by our tests."], "caution": "Some of these results are doubtful; see the notes after them.", "values": {"host_band_gap_eV": 6.32, "stable_charges": null, "transition_levels": [{"charges": "+3/+2", "above_valence_band_eV": null, "below_conduction_band_eV": null}, {"charges": "+2/+1", "above_valence_band_eV": null, "below_conduction_band_eV": null}, {"charges": "+1/0", "above_valence_band_eV": null, "below_conduction_band_eV": null}, {"charges": "0/-1", "above_valence_band_eV": 2.68, "below_conduction_band_eV": 3.64}], "formation_energy_with_fermi_level_at_valence_band_top_eV": {"+3": null, "+2": null, "+1": null, "0": 2.64, "-1": 5.32}, "formation_energy_with_fermi_level_in_mid_gap_eV": 2.17, "growth_for_these_energies": {"favours_the_defect": "most", "chemical_potentials_from_elements_at_0_K_eV": {"N": -1.03, "O": -3.63}, "in_equilibrium_with": ["N₂ gas at 1000 K and 1 bar", "elemental W", "solid Ba₃W₂O₉ from the Materials Project"]}, "unpaired_electrons": {"+3": null, "+2": null, "+1": null, "0": 1, "-1": 0}, "capture_of_a_carrier": {"charge_before": 0, "captures": "electron", "zero_phonon_line_eV": 3.64, "relaxation_energy_eV": null, "mean_phonon_energy_meV": null, "huang_rhys_factor": null, "classical_barrier_to_nonradiative_capture_eV": null, "emission_peak_if_radiative_eV": null, "emission_width_at_300_K_eV": null}}, "structure": {"origin_choice": 2, "cell": {"a": 5.643, "c": 12.684}, "sites": [["Ba", "4a", 0, 0.25, 0.125], ["W", "4b", 0, 0.25, 0.625], ["O", "16f", 0.125, 0.0196, 0.7036]], "relaxed_in": "r²SCAN", "starting_structure": "a calculated one from the Materials Project"}, "ground_state": {"method": "r²SCAN", "program": "our DFT code", "energy_above_hull_meV_per_atom": 0, "magnetic_order": "none"}, "notes_on_the_results": {"notes": ["Aligned by the mean electrostatic potential, HSE06's valence-band top lies 0.71 eV below r²SCAN's, and its conduction-band bottom 0.42 eV above r²SCAN's, whose gap is 5.19 eV with the supercell's settings. These values leave out spin–orbit coupling, which narrows the ground state's gap by 0.05 eV. Unless it is said below, a deep level stays put while those edges move, so its depth changes by that edge's shift.", "The formation energies and levels are from single points in our DFT code with r²SCAN, at the same k-point, on the structures that VASP relaxed: the perfect cell's and the defect's at charges of +3, +2, +1, 0 and −1. The elements' energies are our DFT code's too, as the chemical potentials are. The structures, the spins, the orbitals that decide which states count and the relaxation that follows a capture are VASP's. So are r²SCAN's own gap and band edges above, and the energy by which the perfect crystal traps a carrier, which therefore compares only roughly with the energies here.", "At a charge of −1, it has 1 W at 1.77 Å, where O had 1 W at 1.78 Å. At a charge of 0, with one unpaired electron and 66% of the atoms' spin on one N, it has 1 W at 1.85 Å, where O had 1 W at 1.78 Å. At a charge of +2, with one unpaired electron and 85% of the atoms' spin on one N and one O, it has 1 O at 1.36 Å and 1 W at 1.97 Å, where O had 1 W at 1.78 Å, and lies 1.6 Å off the site, and one W atom has moved 0.9 Å away from the defect's site. At a charge of +3, it has 2 O at 1.43 to 1.46 Å, where O had 1 W at 1.78 Å (of which 1 W is now 2.05 Å away), and lies 1.5 Å off the site, and one W atom has moved 0.8 Å away from the defect's site.", "At a charge of +1 it or the atoms near it can rearrange, but the best such structure that was found didn't come out stable: it has 1 O at 1.55 Å and 1 W at 1.92 Å, where O had 1 W at 1.78 Å, and lies 1.0 Å off the site.", "At a charge of 0 the defect can capture an electron from the conduction-band bottom, which frees 3.64 eV. The energy that the atoms then give to phonons is too sensitive to the small forces that were left on the initial structure, so it isn't given, and nor is what follows from it. Any error in HSE06's gap passes into these energies. The electron is taken from its band's edge, though by this method it first traps itself in this crystal, by 1.01 eV, which would lower the zero-phonon line by as much.", "At a charge of +3 at least one starting structure didn't settle, or rearranged the whole cell, and is left out.", "The closed shell at a charge of +1 came out unstable beside a stable open one, from whose structure it wasn't started. So a lower form or spin of it may have been missed, and its energy and levels aren't settled.", "These numbers aren't settled, and are only for information. Counted from the valence-band top, the runs put the level (+2/0) at 1.93 eV.", "N₂ and O₂ are taken as no richer than at 1000 K and 1 bar, and all else is at 0 K. With the Fermi level near enough to the valence-band top, or less than 0.99 eV below the conduction-band bottom, its energy may be below zero, and if so it would form until it had pushed the Fermi level back.", "The size correction reaches 1.8 eV, so the energy at a charge of +3 is less sure. Only the nearest neighbours are listed, so longer bonds may be left out. In such a compound of W, HSE06's gap may be too wide as well as too narrow, and the levels' depths err with it. The edges' error also passes into the formation energies of charged states, and of those with a shallow or localised carrier.", "At one or more charges, the potentials at the distant atoms, on which the correction for the supercell's size is aligned, disagree among themselves. So that correction is unusually uncertain there, and the values that it's likeliest to spoil aren't given.", "With two or more holes, this defect may have a lower structure than the search found, since the atoms around it can then bond or move in more ways than were tried. So the values that this is likeliest to change aren't given, and the others are for the structures that were found."]}, "run_times": {"this_property": ["Our DFT code, r²SCAN single point, 7 runs: from 6 s (12 atoms, 4×4×4 k-mesh) to 91 s (60 atoms, 1 k-point, spin-polarised) on 4 vCPUs, summing to 4.5 min.", "Our DFT code, HSE06 single point with band energies (12 atoms, 32 k-points, bands at 3 k-points): 44 s on 16 vCPUs (AMD EPYC).", "Our DFT code, r²SCAN single point with band energies (12 atoms, 5×5×5 k-mesh, bands at 4 k-points): 7 s on 4 vCPUs (AMD EPYC).", "Our DFT code, r²SCAN DFPT Γ-point phonons, permittivity and Born charges with their ground state (12 atoms, 4×4×4 k-mesh, further k-points of its own for the field's response): 21 s on 16 vCPUs (AMD EPYC).", "pydefect, finite-size charge corrections, 17 runs: 2 to 3 s each on 4 vCPUs (AMD EPYC), summing to 44 s.", "Its runs, timed or not, include those on the perfect crystal, and any on an element, but not those behind its hull of competing phases."]}}